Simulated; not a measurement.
{"formula": "Ge4SeS3", "space_group": "P-1", "property": "point defect", "of": {"defect": "Se on S's site", "site": ["S", "2i", 0.194, 0.2135, 0.6569]}, "method": {"name": "HSE06 supercell at one k-point, with the atoms relaxed from where r²SCAN+rVV10 left them after a search in PBEsol, and corrected for its size, with r²SCAN+rVV10's changes of energy in a larger supercell of 144 atoms", "program": "VASP 6.6.1, with our DFT code for the band gap and the permittivities, and pydefect 0.10.1 for the correction", "known_error": "This sort of defect wasn't checked systematically, but donors' levels deeper than 0.1 eV were 0.3 eV from measured ones on average, and anion vacancies' 0.5 eV; those tests had no larger supercell and no relaxation in the hybrid."}, "notes": ["An electron that might trap itself beside it wasn't sought. Only the nearest neighbours are listed, so longer bonds may be left out. An element's sites are numbered in the order in which the structure lists them.", "The remaining notes are on the crystal's structure and ground state.", "The gap in r²SCAN+rVV10 is typically 20 to 30% too narrow, by our tests."], "values": {"host_band_gap_eV": 1.64, "stable_charges": [0], "transition_levels": []}, "structure": {"cell": {"a": 5.772, "b": 5.772, "c": 11.264, "alpha": 101.97, "beta": 101.65, "gamma": 101.43}, "sites": [["Ge", "2i", 0.114, 0.2517, 0.117], ["Ge", "2i", 0.2436, 0.624, 0.6295], ["Ge", "2i", 0.2426, 0.8628, 0.3712], ["Ge", "2i", 0.3783, 0.2492, 0.8776], ["Se", "2i", 0.2989, 0.2984, 0.3498], ["S", "2i", 0.194, 0.2135, 0.6569], ["S", "2i", 0.2077, 0.6945, 0.1495], ["S", "2i", 0.2967, 0.8087, 0.8512]], "relaxed_in": "r²SCAN+rVV10", "starting_structure": "an ordered model of a disordered alloy, made by putting other elements into a structure from the Materials Project or the Crystallography Open Database and relaxing it with the learned potential PET-OMat"}, "ground_state": {"method": "r²SCAN+rVV10", "program": "our DFT code", "energy_above_hull_meV_per_atom": 27, "magnetic_order": "none"}, "notes_on_the_results": {"notes": ["Charges from +2 to −2 were calculated, in a supercell of 64 atoms whose images lie 11.5 Å apart. There, at one mean-value k-point, away from Γ, VASP relaxed 72 defect structures with PBEsol, and then, with r²SCAN+rVV10, the best at each charge that the defect held. A relaxation stops, often at its first step in the second functional, once it is predicted to gain under 4 meV more in the first or 8 meV in the second, and that gain is counted. One that runs out of steps may have up to 50 meV left. The size correction (after Kumagai and Oba) uses a static permittivity of 17 to 21 by axis. Each of three sites of S had its own search through the charges. The numbers here are for the site S1, on which the defect costs least in r²SCAN+rVV10, to within 0.1 eV, in mid-gap.", "VASP then relaxed the perfect cell and one of the defect's structures in HSE06, on the same lattice but without dispersion forces. The perfect cell's atoms moved by up to 0.02 Å, which gained 0.02 eV, and the defect's structures were given the same moves beforehand. The valence-band top is the perfect cell's highest level, moved by r²SCAN's step from its k-point to the true top. The gap of 1.64 eV is HSE06's by our DFT code on r²SCAN's structure, plus the 0.01 eV by which relaxing widened it at the cell's k-point.", "With r²SCAN+rVV10, VASP also relaxed the states that are stable or nearly so in a larger supercell, of 144 atoms whose images lie 15.3 Å apart, and corrected them likewise. That changed their energies by +0.01 eV at 0. HSE06 wasn't run in that cell, and its energies at those charges are given the same changes.", "The defect is neutral at every Fermi level, with no level found in the gap. No positive state was found to be stable in the gap. No negative state was found to be stable in the gap.", "Counting from the valence-band top, the study from r²SCAN+rVV10's energies, in HSE06's gap of 1.63 eV on r²SCAN's structure, has no level in the gap.", "At a charge of 0, it has 3 Ge at 2.53 to 2.57 Å, where S had 3 Ge at 2.41 to 2.44 Å.", "The defect's own relaxation in HSE06 gained 0.00 eV at 0.", "The levels on the other sites are only for information, and are from r²SCAN+rVV10's energies in the first supercell, counted from HSE06's valence-band top. On S3 it costs as much in mid-gap, and has no level in the gap. On S2 it costs as much in mid-gap, and has no level in the gap."]}, "run_times": {"this_property": ["Our DFT code, r²SCAN single point, 2 runs (16 atoms): 17 s (32 k-points) and 72 s (120 k-points) on 4 vCPUs (Intel Xeon).", "Our DFT code, r²SCAN single point with band energies (16 atoms, 32 k-points, bands at 139 k-points): 3 s on one H100 GPU.", "Our DFT code, r²SCAN single point with band energies, 3 runs (16 atoms): from 23 s (32 k-points, bands at 15 k-points) to 30 s (64 k-points, bands at 4 k-points) on 4 vCPUs (Intel Xeon), summing to 81 s.", "Our DFT code, HSE06 single point with band energies (16 atoms, 60 k-points, bands at 6 k-points): 4.5 min on 32 vCPUs (AMD EPYC).", "Our DFT code, r²SCAN DFPT Γ-point phonons, permittivity and Born charges with their ground state (16 atoms, 84 k-points, further k-points of its own for the field's response): 2.9 min on 16 vCPUs (AMD EPYC).", "pydefect, finite-size charge corrections, 69 runs: 2 to 3 s each on 4 vCPUs, summing to 2.3 min.", "Its runs, timed or not, include those on the perfect crystal, and the semilocal search for the defect's structures."]}}